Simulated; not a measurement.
{"formula": "YMgSi", "space_group": "P-62m", "property": "electric field gradients and quadrupole couplings", "method": {"name": "r²SCAN", "program": "dft", "known_error": "These runs use the DFT code's usual PAW data, as the ground state did."}, "notes": ["The gradients are for atoms at rest. Vzz is the tensor's principal value of largest size. A coupling is the size of eQVzz/h, for the isotope's tabulated quadrupole moment Q (Stone, IAEA, INDC(NDS)-0833, 2021). A site's number counts its element's sites in the structure's order.", "The gradients are those of the magnetic state, whose order, uneven filling of the orbitals or slight distortion can give a site a gradient or an asymmetry that the structure's symmetry forbids. Where it makes a site's atoms differ, the largest is given. An NQR line leaves out the hyperfine field of that order, which would split it.", "The remaining notes are on the crystal's structure and ground state.", "r²SCAN can give a metal moments that are too large, or that the real one lacks, and can choose the wrong order."], "caution": "Some of these results are doubtful; see the notes after them.", "values": {"sites": {"Y": {"Vzz_1e21_V_per_m2": 3.13, "asymmetry": 0.3}, "Mg": {"Vzz_1e21_V_per_m2": 0.56, "asymmetry": 0.76, "Vzz_axis": "along c", "isotope": "25Mg", "quadrupole_coupling_size_MHz": 2.67, "highest_NQR_line_MHz": 0.736}, "Si1": {"Vzz_1e21_V_per_m2": 0.6, "asymmetry": 0.0}, "Si2": {"Vzz_1e21_V_per_m2": -2.25, "asymmetry": 0.0}}}, "structure": {"cell": {"a": 7.309, "c": 4.201}, "sites": [["Y", "3f", 0.4033, 0, 0], ["Mg", "3g", 0.7491, 0, 0.5], ["Si", "1a", 0, 0, 0], ["Si", "2d", "1/3", "2/3", 0.5]], "relaxed_in": "r²SCAN", "starting_structure": "a calculated one from the Alexandria database"}, "ground_state": {"method": "r²SCAN", "program": "dft", "energy_above_hull_meV_per_atom": 93, "magnetic_order": "ferromagnetic"}, "notes_on_the_results": {"notes": ["At Y, Si1 and Si2, a coarser mesh of k-points may change the gradient by up to a quarter, or by 0.04 × 10²¹ V/m² where it is small."]}, "run_times": {"this_property": ["r²SCAN single point with electric field gradients (9 atoms, 2,420 k-points, spin-polarised): 2.5 min on 4 vCPUs (Intel Xeon).", "r²SCAN single point with electric field gradients on a coarser k-mesh as a check (9 atoms, 1,215 k-points, spin-polarised): 4.2 min on 4 vCPUs (Intel Xeon).", "Together these used 27 vCPU-minutes."]}}